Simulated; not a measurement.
{"title": "On SnF₄(001), one Sn atom takes 2 CH₃ in exchange for the surface's halide", "sort": "ligand exchange", "process": "A model of a step in thermal atomic layer etching. Materials and reagents are varied systematically, so this pair needn't be a known or workable etch.", "surface": "SnF₄(001). The reacting atom is one of the top Sn atoms, chosen for its low coordination. It starts with 6 F as neighbours, of which 2 F are terminal.", "notation": "Each energy is that of its equation's right side less the left, so it's negative where energy is released. What isn't in square brackets is a gas.", "series": [{"series": "On fluorides and fluorinated surfaces, a metal atom takes 2 CH₃ in exchange for the surface's halide", "what_changes": "the surface", "here": "SnF₄(001)"}, {"series": "On SnF₄(001), one Sn atom takes 2 of an anionic ligand in exchange for the surface's halide", "what_changes": "the ligand", "here": "CH₃"}, {"series": "On SnF₄(001), one Sn atom takes one CH₃ after another", "what_changes": "their number", "here": 2}], "method": {"slab": "The slab was cut from the crystal, at r²SCAN+rVV10's lattice, as a stoichiometric and nonpolar one whose ending the learned potential PET-MAD chose. Both its sides were relaxed in r²SCAN+rVV10 before its lowest atoms were held. For this record DFT relaxed all but the 40 held atoms of the slab's 150 (Sn₃₀F₁₂₀), in a periodic cell of 12.84 by 12.84 Å at 90° (1.65 nm²) that is 30 Å high.", "dft": "Plane-wave PAW DFT in our DFT code, with a cutoff of 570 eV (around which the plane waves fade out), the Γ point alone, Gaussian smearing of 0.02 eV and a dipole correction. Each gas is one molecule in a box, at the same cutoff. Structures were converged on r²SCAN+rVV10's own forces, to 0.03 eV/Å unless a doubt says otherwise, by our optimiser, in which a learned potential only chooses the next point. Each energy is then a single point with a search for lower electronic states, magnetic ones included. The values in HSE06-D3(BJ), rev-vdW-DF2, RPBE and ωB97M-V are such single points on r²SCAN+rVV10's structures, and not those methods' own minima or saddles. RPBE has no dispersion term, so can put a state that dispersion binds, as it does a large adsorbed molecule, far too high.", "search": "Each changed surface was searched with the potential PET-MAD-S 1.6, learned from r²SCAN without spin, with D3(BJ) added, in 240 to 480 relaxations from random starts, short hot dynamics, ligands placed anew and hops of anions. Only forms in which every ligand is whole and bonded to the reacting atom, and no other metal atom has moved by over 1.6 Å, were counted. Those counts include a deeper search, from new starts and with more moves of anions, for the surface with 2 CH₃ on its Sn atom and 2 F fewer and the surface without its Sn atom and 4 F. The vacancy was also searched without the limit on moves, which gained 0.1 eV at most. More starts were then made from these states' forms and their relatives' (with other ligands, or more or fewer, on this slab or a like one), and most were first relaxed and ranked with a second learned potential. Such a start led DFT to the given form of [the surface with 2 CH₃ on its Sn atom and 2 F fewer]. This record's counts and times leave out that ranking, and the starts that weren't kept. Molecules' shapes and spins were searched with the learned potential OrbMol-v2. DFT relaxed the lowest one or few of each, and its own lowest is given. A lower form may exist.", "crystal": "The bulk crystal is SnF₄ in the space group I4/mmm, relaxed in r²SCAN+rVV10, with a 6×6×7 mesh of k-points."}, "known_errors": ["This sort missed our check against the temperatures at which chlorosilanes and TiCl₄ begin to etch fluoride powders, which tests only an order. Over 17 cases, the energy of an atom's whole removal from one flat face in r²SCAN+rVV10 put 28 of 38 like pairs (74%) in the measured order, where the mark was 75% and chance gives 50%. Those cases rest on seven slabs, and no other ligand or sort of surface was tested.", "A search with twice the effort and another seed led DFT to a form of one of the changed surfaces over 0.1 eV lower in 11 of 46 repeated cases (by up to 1.33 eV). Those repeats were made without any deeper search. On halides, slabs with 1.5 to 2.1 times the atoms changed 12 cases' energies by 0.076 eV on average (2.1% of their mean size), and by at most 0.22. VASP, on the same structures and where it found the same total moments, changed 26 cases' energies by 0.035 eV on average (1.3% of their mean size), and by at most 0.18. A finer k-mesh changed 24 cases' energies by 0.007 eV on average (0.2% of their mean size), and by at most 0.08.", "With two or more ligands on the atom, one search alone can miss a far lower form. ", "Molecules and crystals passed our check of the changes between like cases, against measured or tabulated enthalpies, which include the vibrations that these energies lack. r²SCAN+rVV10's mean errors, with their shares of the enthalpies' mean size, were 0.17 eV (5%) for 19 sublimations of halides, 0.10 eV (9%) for 13 gaseous dimers and adducts, 0.31 eV (33%) for 9 gas reactions that each exchange two to four F for Cl (half of it from InF₃ alone) and 0.33 eV (35%) for 4 reactions that form gaseous acetylacetonates. In the first two groups its values mostly lie above the enthalpies. On r²SCAN+rVV10's structures the four shares were 4, 8, 50 and 52% in HSE06-D3(BJ); 11, 10, 39 and 46% in rev-vdW-DF2; 43, 42, 41 and 53% in RPBE; 4, 5, 35 and 24% in ωB97M-V.", "Energies are electronic ones, extrapolated to no smearing, with no zero-point, thermal or entropy terms and no spin–orbit coupling. They hold for this slab and coverage, and the slab's size wasn't varied for this case.", "These are differences between minima. No barrier was calculated, nor any decomposition of the ligands, and each gas is the one written molecule, though some would condense or form larger ones."], "values": [{"quantity": "energy to take up the last ligand from its acid", "definition": "[the surface with 1 CH₃ on its Sn atom and 1 F fewer] + CH₄ → [the surface with 2 CH₃ on its Sn atom and 2 F fewer] + HF", "eV": {"r²SCAN+rVV10": 1.28, "HSE06-D3(BJ)": 0.88, "rev-vdW-DF2": 0.9, "RPBE": 0.8, "ωB97M-V": 1.11}, "agreement": "The 4 methods with dispersion agree on the sign, and span 0.40 eV, or 31% of r²SCAN+rVV10's value. RPBE, without dispersion, has the same sign as r²SCAN+rVV10."}, {"quantity": "energy for the atom to leave with its ligands", "definition": "[the surface with 2 CH₃ on its Sn atom and 2 F fewer] → [the surface without its Sn atom and 4 F] + SnF₂(CH₃)₂", "eV": {"r²SCAN+rVV10": 4.19, "HSE06-D3(BJ)": 3.97, "rev-vdW-DF2": 3.25, "RPBE": 1.44, "ωB97M-V": 4.04}, "agreement": "The 4 methods with dispersion agree on the sign, and span 0.94 eV, or 22% of r²SCAN+rVV10's value. RPBE, without dispersion, has the same sign as r²SCAN+rVV10."}, {"quantity": "energy for the atom to leave as its plain halide", "definition": "[the starting surface] → [the surface without its Sn atom and 4 F] + SnF₄", "eV": {"r²SCAN+rVV10": 4.56, "HSE06-D3(BJ)": 4.04, "rev-vdW-DF2": 3.28, "RPBE": 1.47, "ωB97M-V": 4.3}, "agreement": "The 4 methods with dispersion agree on the sign, and span 1.28 eV, or 28% of r²SCAN+rVV10's value. RPBE, without dispersion, has the same sign as r²SCAN+rVV10."}, {"quantity": "energy of the whole removal from this site", "definition": "[the starting surface] + 2 CH₄ → [the surface without its Sn atom and 4 F] + SnF₂(CH₃)₂ + 2 HF", "eV": {"r²SCAN+rVV10": 5.64, "HSE06-D3(BJ)": 4.82, "rev-vdW-DF2": 4.18, "RPBE": 2.46, "ωB97M-V": 5.17}, "agreement": "The 4 methods with dispersion agree on the sign, and span 1.46 eV, or 26% of r²SCAN+rVV10's value. RPBE, without dispersion, has the same sign as r²SCAN+rVV10."}, {"quantity": "energy of the whole removal from the bulk crystal", "definition": "[one Sn atom's share of the bulk crystal] + 2 CH₄ → SnF₂(CH₃)₂ + 2 HF", "eV": {"r²SCAN+rVV10": 3.21, "HSE06-D3(BJ)": 2.52, "rev-vdW-DF2": 2.37, "RPBE": 1.29, "ωB97M-V": 2.84}, "agreement": "The 4 methods with dispersion agree on the sign, and span 0.84 eV, or 26% of r²SCAN+rVV10's value. RPBE, without dispersion, has the same sign as r²SCAN+rVV10."}, {"quantity": "energy to take up the last ligand from another reagent", "definition": "[the surface with 1 CH₃ on its Sn atom and 1 F fewer] + Al(CH₃)₃ → [the surface with 2 CH₃ on its Sn atom and 2 F fewer] + AlF(CH₃)₂", "eV": {"r²SCAN+rVV10": -0.89, "HSE06-D3(BJ)": -1.16, "rev-vdW-DF2": -1.2, "RPBE": -1.26, "ωB97M-V": -1.01}, "agreement": "The 4 methods with dispersion agree on the sign, and span 0.31 eV, or 35% of r²SCAN+rVV10's value. RPBE, without dispersion, has the same sign as r²SCAN+rVV10."}, {"quantity": "energy of the whole removal from this site by that reagent", "definition": "[the starting surface] + 2 Al(CH₃)₃ → [the surface without its Sn atom and 4 F] + SnF₂(CH₃)₂ + 2 AlF(CH₃)₂", "eV": {"r²SCAN+rVV10": 1.3, "HSE06-D3(BJ)": 0.74, "rev-vdW-DF2": -0.02, "RPBE": -1.66, "ωB97M-V": 0.94}, "agreement": "The 4 methods with dispersion lie on both sides of zero, and span 1.32 eV, or 102% of r²SCAN+rVV10's value. RPBE, without dispersion, has the opposite sign to r²SCAN+rVV10."}], "notes": ["In the search for the surface with 2 CH₃ on its Sn atom and 2 F fewer, the learned potential met a form 1.40 eV below the given one, in which a ligand broke up or bonded to another atom than a metal's, and which DFT didn't calculate. That form was passed over, so the state may be metastable.", "With 2 CH₃, 1 CH₃ lies under the surface, and no way there was calculated. So that state's energy isn't that of binding on top."], "states": {"about": "All of these are r²SCAN+rVV10's, unless a key names another method. An atom's number is its place in the cell, and a bonded neighbour is any atom within about 1.3 times the sum of the covalent radii. A slab's gap and edges are those of the whole thin slab at its k-points, surface states and underside included, so they aren't the material's own. Where a molecule has no bound empty level, its LUMO is a state of its box. The dipole is the whole cell's, and is positive where its positive end is on top. Numbers differ from state to state. Positions are those of the reacting atom, its ligands and their bonded neighbours, or of the atoms around a vacancy, with the vacuum along +z.", "each": [{"state": "the starting surface", "formula": "Sn₃₀F₁₂₀", "bonded_neighbours_Å": {"Sn13": "F79 1.87, F80 1.89, F78 2.03, F83 2.03, F117 2.03, F92 2.03"}, "bonds_that_tie_it_to_the_surface_Å": {"Sn13": [2.03, 2.03, 2.03, 2.03]}, "bader_charges_e": {"Sn13": 2.87}, "gap_eV": {"r²SCAN+rVV10": 4.47, "HSE06-D3(BJ)": 5.94}, "band_edges_from_the_vacuum_eV": {"r²SCAN+rVV10": {"highest_filled": -11.32, "lowest_empty": -6.85}, "HSE06-D3(BJ)": {"highest_filled": -12.55, "lowest_empty": -6.61}}, "dipole_e_Å": 0.0, "positions_Å": "Sn13 6.42 0.00 15.54; F78 7.06 1.93 15.56; F79 6.42 0.00 17.41; F80 6.42 0.00 13.65; F83 8.35 -0.64 15.56; F92 5.78 -1.93 15.56; F117 4.49 0.64 15.56"}, {"state": "the surface with 1 CH₃ on its Sn atom and 1 F fewer", "formula": "Sn₃₀CH₃F₁₁₉", "other_starts_relaxed_by_dft_lie_higher_by_eV": [0.0, 0.0], "bonded_neighbours_Å": {"Sn13": "F80 1.89, F91 2.09, F79 2.09, F116 2.09, F78 2.09, C150 2.10"}, "bonds_that_tie_it_to_the_surface_Å": {"Sn13": [2.09, 2.09, 2.09, 2.09]}, "ligands'_bonds_to_metal_atoms_Å": ["CH₃: C150–Sn13 2.10"], "rise_from_its_starting_place_Å": 0.15, "bader_charges_e": {"Sn13": 2.47, "C150": -0.37, "sum over the ligands": -0.14}, "gap_eV": {"r²SCAN+rVV10": 3.84, "HSE06-D3(BJ)": 4.76}, "dipole_e_Å": 0.51}, {"state": "the surface with 2 CH₃ on its Sn atom and 2 F fewer", "formula": "Sn₃₀C₂H₆F₁₁₈", "other_starts_relaxed_by_dft_lie_higher_by_eV": [0.69, 0.69, 0.88, 0.88], "bonded_neighbours_Å": {"Sn13": "C149 2.06, C153 2.09, F78 2.18, F81 2.18, F115 2.20, F90 2.20"}, "bonds_that_tie_it_to_the_surface_Å": {"Sn13": [2.18, 2.18, 2.2, 2.2]}, "ligands'_bonds_to_metal_atoms_Å": ["CH₃: C149–Sn13 2.06", "CH₃: C153–Sn13 2.09"], "rise_from_its_starting_place_Å": 0.68, "bader_charges_e": {"Sn13": 2.12, "C149": -0.39, "C153": -0.39, "sum over the ligands": -0.37}, "gap_eV": {"r²SCAN+rVV10": 3.05, "HSE06-D3(BJ)": 3.92}, "band_edges_from_the_vacuum_eV": {"r²SCAN+rVV10": {"highest_filled": -9.45, "lowest_empty": -6.4}, "HSE06-D3(BJ)": {"highest_filled": -10.08, "lowest_empty": -6.16}}, "dipole_e_Å": 0.34, "positions_Å": "Sn13 6.39 -0.01 16.22; F78 7.10 2.02 15.91; F81 8.44 -0.69 15.92; F90 5.71 -2.10 16.29; F115 4.32 0.72 16.29; C149 6.21 -0.11 14.17; H150 6.12 -1.16 13.91; H151 5.33 0.45 13.91; H152 7.12 0.33 13.77; C153 6.58 0.08 18.30; H154 5.69 -0.37 18.74; H155 7.47 -0.46 18.59; H156 6.66 1.13 18.58"}, {"state": "CH₄", "formula": "CH₄", "bonded_neighbours_Å": {"H1": "C2 1.09"}, "bader_charges_e": {"H1": -0.01, "C2": 0.02}}, {"state": "HF", "formula": "HF", "bonded_neighbours_Å": {"H1": "F2 0.92"}, "bader_charges_e": {"H1": 0.72, "F2": -0.72}}, {"state": "the surface without its Sn atom and 4 F", "formula": "Sn₂₉F₁₁₆", "other_starts_relaxed_by_dft_lie_higher_by_eV": [0.0, 0.07, 0.16], "bonded_neighbours_Å": {"F82": "Sn4 1.90", "F78": "Sn21 1.90", "F77": "Sn10 1.86", "F79": "Sn20 1.90", "Sn21": "F113 1.88, F78 1.90, F114 1.92, F123 2.08, F112 2.10, F143 2.13", "Sn15": "F92 1.86, F93 1.88, F102 2.00, F124 2.01, F91 2.04", "Sn10": "F77 1.86, F70 1.88, F67 2.00, F68 2.01, F69 2.04", "Sn20": "F105 1.89, F79 1.90, F111 2.02, F75 2.03, F99 2.04, F110 2.04"}, "gap_eV": {"r²SCAN+rVV10": 3.42, "HSE06-D3(BJ)": 4.88}, "dipole_e_Å": 0.05, "positions_Å": "Sn10 7.72 16.62 15.20; Sn15 5.11 9.08 15.18; Sn20 5.14 15.41 11.73; Sn21 2.71 14.12 15.61; F77 7.22 15.30 16.40; F78 4.50 13.52 15.63; F79 5.30 15.49 13.62; F82 8.34 12.18 15.63"}, {"state": "SnF₂(CH₃)₂", "formula": "SnC₂H₆F₂", "bonded_neighbours_Å": {"Sn1": "F3 1.93, F2 1.93, C4 2.12, C8 2.12"}, "bader_charges_e": {"Sn1": 2.07, "F2": -0.74, "F3": -0.74, "C4": -0.4, "C8": -0.4}, "homo_lumo_gap_eV": {"r²SCAN+rVV10": 6.41, "HSE06-D3(BJ)": 7.08}, "positions_Å": "Sn1 8.56 7.99 8.13; F2 8.36 9.89 7.87; F3 9.40 7.43 6.49; C4 10.05 7.77 9.63; H5 10.23 6.72 9.84; H6 10.96 8.23 9.25; H7 9.74 8.28 10.54; C8 6.60 7.19 8.07; H9 6.15 7.51 7.13; H10 6.63 6.10 8.11; H11 6.01 7.57 8.91"}, {"state": "SnF₄", "formula": "SnF₄", "bonded_neighbours_Å": {"Sn1": "F5 1.88, F4 1.88, F2 1.88, F3 1.88"}, "bader_charges_e": {"Sn1": 2.72, "F5": -0.68}}, {"state": "Al(CH₃)₃", "formula": "AlC₃H₉", "bonded_neighbours_Å": {"Al1": "C2 1.95, C10 1.95, C6 1.95"}, "bader_charges_e": {"Al1": 2.35, "C10": -0.75}}, {"state": "AlF(CH₃)₂", "formula": "AlC₂H₆F", "bonded_neighbours_Å": {"Al1": "F2 1.66, C3 1.94, C7 1.94"}, "bader_charges_e": {"Al1": 2.41, "F2": -0.89, "C7": -0.77}}]}, "run_times": ["r²SCAN+rVV10 relaxation in our DFT code, with the learned potential PET-MAD choosing the steps, 18 runs (145 to 156 atoms): 55 to 213 s each on 16 vCPUs (AMD EPYC, AMD EPYC 9755, Intel Xeon).", "r²SCAN+rVV10 single point in our DFT code, with a search for lower electronic states, 18 runs (145 to 156 atoms): 74 to 305 s each on 16 vCPUs (AMD EPYC, AMD EPYC 9755, Intel Xeon).", "search for low forms with the learned potential PET-MAD and D3(BJ), 7 runs (145 to 156 atoms): 1,946 to 8,498 s each on 16 vCPUs (AMD EPYC, Intel Xeon).", "search for low forms with the learned potential PET-MAD and D3(BJ) (150 atoms): 3,029 s on 32 vCPUs (AMD EPYC).", "rev-vdW-DF2 single point in our DFT code, with a search for lower electronic states, 5 runs (145 to 156 atoms): 54 to 185 s each on 16 vCPUs (AMD EPYC, AMD EPYC 9755).", "RPBE single point in our DFT code, with a search for lower electronic states, 5 runs (145 to 156 atoms): 41 to 175 s each on 16 vCPUs (AMD EPYC, AMD EPYC 9755).", "HSE06-D3(BJ) single point in our DFT code, with a search for lower electronic states, 3 runs (145 to 153 atoms): 19 to 25 s each on one H200.", "ωB97M-V single point in our DFT code, with a search for lower electronic states, 3 runs (145 to 153 atoms): 34 to 49 s each on one H200.", "HSE06-D3(BJ) single point in our DFT code, with a search for lower electronic states (156 atoms): 22 s on one H100.", "ωB97M-V single point in our DFT code, with a search for lower electronic states (156 atoms): 60 s on one H100.", "search for a molecule's low forms with the learned potential OrbMol-v2, 6 runs (2 to 13 atoms): 12 to 34 s each on 8 vCPUs (AMD EPYC).", "r²SCAN+rVV10 relaxation of a molecule in our DFT code, with the learned potential OrbMol-v2 choosing the steps, 6 runs (2 to 13 atoms): 12 to 32 s each on 16 vCPUs (AMD EPYC, Intel Xeon).", "r²SCAN+rVV10 single point of a molecule in our DFT code, with a search for lower electronic states, 6 runs (2 to 13 atoms): 32 to 120 s each on 8 vCPUs (AMD EPYC, Intel Xeon).", "rev-vdW-DF2 single point of a molecule in our DFT code, with a search for lower electronic states, 6 runs (2 to 13 atoms): 18 to 99 s each on 8 vCPUs (AMD EPYC, Intel Xeon).", "RPBE single point of a molecule in our DFT code, with a search for lower electronic states, 6 runs (2 to 13 atoms): 9 to 44 s each on 8 vCPUs (AMD EPYC, Intel Xeon).", "HSE06-D3(BJ) single point of a molecule in our DFT code, with a search for lower electronic states, 4 runs (2 to 13 atoms): 19 to 41 s each on 8 vCPUs (AMD EPYC).", "ωB97M-V single point of a molecule in our DFT code, with a search for lower electronic states, 2 runs (2 to 5 atoms): 66 to 72 s each on 8 vCPUs (AMD EPYC).", "HSE06-D3(BJ) single point of a molecule in our DFT code, with a search for lower electronic states (11 atoms): 26 s on 16 vCPUs (AMD EPYC).", "ωB97M-V single point of a molecule in our DFT code, with a search for lower electronic states (11 atoms): 179 s on 16 vCPUs (Intel Xeon).", "HSE06-D3(BJ) single point of a molecule in our DFT code, with a search for lower electronic states (5 atoms): 10 s on one H200.", "ωB97M-V single point of a molecule in our DFT code, with a search for lower electronic states, 3 runs (5 to 13 atoms): 13 to 19 s each on one H200.", "HSE06-D3(BJ) single point in our DFT code, with a search for lower electronic states (145 atoms): 587 s on 16 vCPUs (Intel Xeon 6975P-C).", "ωB97M-V single point in our DFT code, with a search for lower electronic states (145 atoms): 1,337 s on 16 vCPUs (AMD EPYC).", "a run of our DFT code that needed more memory, 2 runs (10 to 13 atoms): 31 to 49 s each on 8 vCPUs (AMD EPYC).", "r²SCAN+rVV10 single point of the bulk crystal in our DFT code, with a search for lower electronic states (5 atoms): 7 s on 16 vCPUs (AMD EPYC).", "rev-vdW-DF2 single point of the bulk crystal in our DFT code, with a search for lower electronic states (5 atoms): 5 s on 16 vCPUs (AMD EPYC).", "RPBE single point of the bulk crystal in our DFT code, with a search for lower electronic states (5 atoms): 6 s on 16 vCPUs (AMD EPYC).", "HSE06-D3(BJ) single point of the bulk crystal in our DFT code, with a search for lower electronic states (5 atoms): 16 s on one H200.", "ωB97M-V single point of the bulk crystal in our DFT code, with a search for lower electronic states (5 atoms): 18 s on one H100."]}